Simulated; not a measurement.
{"formula": "V5O12", "space_group": "P2_1/c", "property": "band gap", "method": {"name": "HSE06, without phonons or spin–orbit coupling", "program": "dft", "known_error": "In our tests on seven magnetic oxides of Ti or V, HSE06's gap was 0.9 to 2.2 eV wider than the measured one."}, "notes": ["The least direct gap is taken within one spin.", "HSE06's band edges were sought on its k-mesh, at points where the ground state's bands lie at or near their edges, and where its own levels pointed to a narrower gap. So a place that symmetry doesn't fix is usually taken from those bands, and is only rough.", "HSE06 can hold up moments and open a false gap in a compound that is really a metal, as many with one d electron or a mixed valence are.", "Coordinates of k are in the reciprocal axes of the conventional cell.", "The remaining notes are on the crystal's structure and ground state.", "r²SCAN+U can choose the wrong magnetic order, or give one to a crystal that really has none.", "A U can give moments to a compound with one d electron that really has none, as it does the metal SrVO₃, and VO₂, whose ions really pair."], "caution": "The crystal's structure or ground state is in some doubt; see the notes after the results.", "structure": {"cell": {"a": 8.919, "b": 8.957, "c": 15.287, "beta": 124.99}, "sites": [["V", "4e", 0.0394, 0.1192, 0.1414], ["V", "4e", 0.1311, 0.5316, 0.8751], ["V", "4e", 0.242, 0.6226, 0.1395], ["V", "4e", 0.3861, 0.5238, 0.6297], ["V", "4e", 0.4764, 0.2485, 0.9978], ["O", "4e", 0.0321, 0.2, 0.6677], ["O", "4e", 0.0696, 0.4932, 0.7459], ["O", "4e", 0.0613, 0.5949, 0.1441], ["O", "4e", 0.1953, 0.5713, 0.022], ["O", "4e", 0.1511, 0.5737, 0.4713], ["O", "4e", 0.2283, 0.0919, 0.1349], ["O", "4e", 0.3015, 0.1299, 0.4397], ["O", "4e", 0.302, 0.6935, 0.6648], ["O", "4e", 0.3253, 0.666, 0.9104], ["O", "4e", 0.4273, 0.5071, 0.2415], ["O", "4e", 0.4346, 0.11, 0.0642], ["O", "4e", 0.4947, 0.1713, 0.9033]], "relaxed_in": "r²SCAN+U (U = 1 eV on V)", "starting_structure": "a calculated one from the Materials Project"}, "values": {"band_gap_eV": 1.95, "gap_type": "indirect", "valence_top_at": "zone-boundary point k = (0.5, 0.5, −0.5)", "conduction_bottom_at": "near k = (0, 0.41, 0)", "least_direct_gap_eV": 1.99, "least_direct_gap_at": "near k = (0, 0.47, 0)", "sizes_of_the_largest_moments_within_atomic_spheres_μB": {"V": 0.72}}, "ground_state": {"method": "r²SCAN+U", "program": "dft", "energy_above_hull_meV_per_atom": 28, "band_gap_eV": 0.71, "magnetic_order": "ferromagnetic", "kind_of_order_is_decided_in_this_method": false}, "notes_on_the_results": {"notes": ["Both edges belong to the majority spin.", "The remaining notes are on the crystal's structure and ground state.", "The magnetic order is undecided, since the lowest states are too close to rank with confidence."]}, "run_times": {"this_property": ["HSE06 single point with band energies (68 atoms, 4 k-points, bands at 8 k-points, spin-polarised): 2.4 min on 32 vCPUs (AMD EPYC)."]}}